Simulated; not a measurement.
{"material": "amorphous Hf₄₆Si₃₉La₁₅ oxide", "family": "amorphous high-κ oxides", "design": {"base": "Hf", "second": "La", "second_percent": 15, "third": "Si", "third_percent": 39, "fourth": null, "fourth_percent": 0, "nitrogen": 0}, "nominal_atomic_percent": {"Hf": 15.73, "La": 5.13, "O": 65.81, "Si": 13.33}, "method": "One cell of this glass, which learned potentials quenched from the melt and DFT then relaxed. One cell's values scatter about the glass's. Springs kept the hot anions from pairing. So fast a quench leaves more disorder than a real glass has, and the composition may really crystallise or unmix. VASP then calculated the cells in r²SCAN+rVV10 at one k-point, without spin. A learned potential proposes how the ions follow a strain or a field, and directions in which it slides are pinned. That can leave one cell's modulus a fifth too high. The moduli are Voigt's averages, an upper bound. Neighbours are counted within 1.32 times the cation's usual distance to its three nearest anions, and their means are over the cations. The mean bond length averages each kind of bond's median. The formation energy is from the elements' crystals and molecules, with no correction. The electrons' responses are plain r²SCAN's. The spectrum is of independent electrons on a finer mesh, with the empty bands raised by HSE06's shift. Tauc's line is fitted where α is 30,000 to 200,000 per cm, and no gap is given where it ends well below the cells' lowest transitions. The index is at 633 nm, from ε∞ in a finite field, with that spectrum's dispersion.", "check_against_measurements": {"summary": "Against measurements on dense films and bulk glasses of oxides and oxynitrides, this method's mean error, and its root-mean-square error in a change, were: density 1% low and 5% (45 cases); Young's modulus 18% low and 21% (29 cases); index 1% high and 3% (34 cases); dielectric constant κ 3% low and 37% (76 cases); Tauc gap 13% low and 23% (31 cases, and 1 with no value). Over amorphous materials of all sorts, they were 1% high and 2% for 50 bond lengths, and 1% high and 13% for 53 coordination numbers. No formation energy or thermal conductivity was compared.", "properties": {"density": {"bar": "met", "least_change_taken_as_resolved": "12%"}, "Young's modulus": {"bar": "missed, with an error in a change of 21% (23% among films), against a bar of 11% and 64% for predicting no change", "least_change_taken_as_resolved": "26%"}, "refractive index": {"bar": "missed, with an error in a change of 4.1% among films, against a bar of 3.5% and 19% for predicting no change", "least_change_taken_as_resolved": "7%"}, "dielectric constant κ": {"bar": "missed, with an error in a change of 37% (45% among films), against a bar of 15% and 90% for predicting no change", "least_change_taken_as_resolved": "57%"}, "Tauc gap": {"bar": "missed, with an error in a change of 23%, against a bar of 9% and 39% for predicting no change", "least_change_taken_as_resolved": "26%"}, "mean bond length": {"bar": "missed, with an error in a change of 2.7% among films, against a bar of 2% and 22% for predicting no change", "least_change_taken_as_resolved": "4%"}, "mean coordination number": {"bar": "missed, with an error in a change of 13% (15% among films), against a bar of 10% and 69% for predicting no change", "least_change_taken_as_resolved": "17%"}}}, "atoms_in_the_cell": {"Hf": 15, "La": 6, "O": 65, "Si": 13}, "density_g_per_cm3": 6.2, "youngs_modulus_gpa": 96.38, "mean_coordination": 5.5, "mean_bond_length_angstrom": 2.08, "formation_energy_ev_per_atom": -3.447, "static_dielectric_constant": 12.582, "refractive_index": 1.867, "tauc_gap_ev": 5.992, "bulk_modulus_gpa": 76.977, "shear_modulus_gpa": 37.318, "electronic_dielectric_constant": 3.408, "hse06_gap_between_levels_at_gamma_ev": 5.807, "failures": [], "structure_from_the_learned_potential": {"cubic_cell_side_angstrom": 10.985, "positions_angstrom": {"Hf": [[5.992, 6.536, 2.084], [3.549, 8.215, 10.597], [5.427, 7.669, 7.296], [10.554, 10.174, 6.019], [3.607, 9.965, 5.954], [8.713, 9.148, 8.658], [1.231, 5.437, 5.496], [6.662, 9.36, 0.561], [6.429, 3.419, 3.296], [9.947, 0.176, 0.594], [7.418, 0.27, 5.291], [7.843, 6.23, 9.569], [3.261, 7.659, 3.615], [3.774, 3.244, 6.024], [9.219, 8.862, 2.82]], "La": [[10.105, 2.389, 8.691], [3.064, 10.8, 2.179], [9.573, 4.772, 2.058], [2.76, 4.615, 1.416], [2.703, 5.36, 8.705], [0.423, 7.978, 0.387]], "O": [[1.675, 6.557, 4.011], [6.981, 1.673, 4.062], [10.276, 8.961, 4.534], [5.084, 1.078, 8.944], [9.346, 3.094, 4.049], [2.112, 9.979, 10.94], [8.732, 10.314, 6.871], [7.519, 4.195, 5.501], [1.938, 3.518, 4.9], [9.317, 2.787, 6.719], [7.57, 9.529, 4.08], [6.545, 3.157, 10.25], [4.766, 3.469, 4.349], [1.648, 9.428, 6.597], [4.134, 4.345, 10.296], [5.243, 3.939, 1.567], [7.408, 7.667, 7.968], [10.811, 9.779, 1.816], [7.489, 4.939, 8.093], [9.059, 4.593, 10.433], [5.383, 3.625, 7.118], [6.587, 0.954, 6.929], [0.45, 0.933, 7.048], [8.662, 1.535, 10.513], [2.385, 0.316, 8.635], [2.608, 6.53, 10.939], [9.953, 1.549, 2.085], [9.906, 7.156, 2.074], [0.749, 3.885, 2.67], [2.723, 2.179, 2.628], [5.236, 7.805, 0.616], [0.326, 5.429, 0.425], [8.305, 10.276, 1.377], [0.33, 4.431, 8.954], [3.046, 5.079, 6.439], [2.801, 8.433, 1.812], [7.8, 8.148, 10.364], [9.409, 0.505, 4.662], [3.935, 8.0, 5.923], [2.293, 2.85, 7.731], [10.519, 8.744, 7.583], [1.152, 6.74, 7.027], [7.141, 10.402, 9.136], [2.908, 9.685, 4.123], [5.48, 10.098, 2.282], [7.291, 5.247, 2.952], [5.867, 6.043, 6.317], [7.666, 2.881, 1.637], [6.125, 0.993, 0.445], [0.604, 1.503, 4.051], [5.444, 10.303, 4.911], [10.014, 9.802, 10.053], [0.629, 1.181, 10.5], [3.354, 1.232, 10.916], [6.493, 5.63, 0.05], [4.436, 7.24, 8.913], [9.907, 6.741, 9.531], [1.823, 8.153, 9.062], [10.22, 5.01, 5.464], [4.78, 10.046, 10.625], [4.064, 6.072, 2.614], [5.114, 9.807, 7.516], [7.342, 8.038, 2.045], [5.385, 7.881, 3.687], [3.116, 1.041, 6.194]], "Si": [[1.997, 1.31, 7.387], [10.005, 1.625, 3.664], [10.487, 5.28, 10.032], [6.043, 0.058, 8.117], [7.343, 2.14, 0.258], [4.838, 0.676, 10.464], [1.526, 2.744, 3.529], [1.1, 8.24, 7.632], [9.132, 3.821, 5.533], [5.587, 4.242, 10.968], [2.024, 0.429, 10.196], [5.996, 9.388, 3.636], [6.562, 4.675, 6.791]]}}, "structure_relaxed_by_dft": {"cubic_cell_side_angstrom": 10.96, "positions_angstrom": {"Hf": [[6.016, 6.58, 2.077], [3.556, 8.197, 10.596], [5.402, 7.647, 7.284], [10.541, 10.166, 6.005], [3.611, 9.958, 5.945], [8.699, 9.105, 8.634], [1.242, 5.4, 5.485], [6.653, 9.4, 0.541], [6.408, 3.422, 3.287], [9.935, 0.177, 0.576], [7.411, 0.296, 5.298], [7.783, 6.225, 9.563], [3.287, 7.644, 3.636], [3.782, 3.237, 6.027], [9.222, 8.865, 2.823]], "La": [[10.044, 2.38, 8.627], [3.089, 10.781, 2.172], [9.544, 4.744, 2.024], [2.751, 4.642, 1.465], [2.66, 5.343, 8.712], [0.415, 7.955, 0.373]], "O": [[1.725, 6.47, 3.964], [6.951, 1.679, 4.05], [10.29, 8.935, 4.532], [5.052, 1.078, 8.924], [9.31, 3.084, 4.012], [2.096, 9.952, 10.918], [8.715, 10.302, 6.868], [7.5, 4.212, 5.46], [1.95, 3.487, 4.91], [9.192, 2.657, 6.641], [7.592, 9.531, 4.099], [6.508, 3.139, 10.216], [4.747, 3.471, 4.347], [1.644, 9.422, 6.583], [4.084, 4.323, 10.29], [5.199, 3.839, 1.565], [7.365, 7.654, 7.963], [10.799, 9.768, 1.808], [7.493, 4.935, 8.064], [8.999, 4.594, 10.419], [5.393, 3.597, 7.118], [6.585, 0.964, 6.943], [0.454, 0.951, 7.027], [8.648, 1.532, 10.469], [2.388, 0.296, 8.606], [2.602, 6.522, 10.953], [9.967, 1.566, 2.05], [9.859, 7.143, 2.053], [0.749, 3.881, 2.692], [2.713, 2.157, 2.623], [5.265, 7.817, 0.599], [0.33, 5.396, 0.371], [8.296, 10.291, 1.375], [0.253, 4.425, 8.867], [3.045, 5.066, 6.443], [2.85, 8.418, 1.818], [7.781, 8.12, 10.363], [9.387, 0.483, 4.619], [3.913, 7.986, 5.903], [2.292, 2.857, 7.751], [10.491, 8.727, 7.563], [1.154, 6.735, 6.98], [7.118, 10.368, 9.155], [2.927, 9.676, 4.119], [5.496, 10.103, 2.282], [7.285, 5.242, 2.909], [5.836, 6.025, 6.296], [7.658, 2.877, 1.628], [6.131, 0.969, 0.429], [0.595, 1.495, 4.061], [5.456, 10.29, 4.916], [9.989, 9.755, 10.039], [0.61, 1.178, 10.441], [3.323, 1.245, 10.889], [6.434, 5.6, 0.064], [4.42, 7.195, 8.902], [9.856, 6.744, 9.487], [1.808, 8.115, 9.046], [10.223, 4.922, 5.519], [4.74, 10.039, 10.615], [4.118, 6.071, 2.618], [5.112, 9.778, 7.508], [7.33, 8.095, 2.069], [5.398, 7.883, 3.699], [3.123, 1.055, 6.185]], "Si": [[2.001, 1.323, 7.381], [9.979, 1.616, 3.635], [10.421, 5.273, 9.976], [6.032, 0.06, 8.119], [7.333, 2.14, 0.247], [4.811, 0.695, 10.446], [1.527, 2.725, 3.535], [1.097, 8.224, 7.607], [9.093, 3.772, 5.513], [5.539, 4.205, 10.958], [2.011, 0.422, 10.166], [6.027, 9.384, 3.631], [6.552, 4.665, 6.77]]}}, "run_times": ["melt and quench on the learned potential PET-MAD-S 1.6 (with VASP's single points, to correct its pressure), 6 runs (97 to 102 atoms): 4,974 to 6,684 s each on 4 vCPUs (AMD EPYC).", "r²SCAN+rVV10 relaxation in VASP, 6 runs (97 to 102 atoms): 453 to 7,667 s each on 16 vCPUs (AMD EPYC).", "r²SCAN response to a field in VASP, 4 runs (97 to 102 atoms): 2,137 to 7,002 s each on 16 vCPUs (AMD EPYC).", "r²SCAN+rVV10 force constants in VASP, 4 runs (97 to 102 atoms): 547 to 1,171 s each on 16 vCPUs (AMD EPYC).", "r²SCAN+rVV10 elastic constants in VASP, 6 runs (97 to 102 atoms): 965 to 2,137 s each on 16 vCPUs (AMD EPYC, Intel Xeon).", "HSE06 levels in VASP, 4 runs (97 to 102 atoms): 208 to 457 s each on 16 vCPUs (AMD EPYC, Intel Xeon).", "r²SCAN optical spectrum in VASP, 4 runs (97 to 102 atoms): 910 to 1,089 s each on 16 vCPUs (AMD EPYC, Intel Xeon)."]}